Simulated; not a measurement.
{"formula": "C10H18CuN2O8", "space_group": "P2_1/c", "property": "effective masses", "method": {"name": "r²SCAN+rVV10 without spin–orbit coupling or phonons, as the bare bands' conductivity masses, averaged over each edge's carriers at 300 K", "program": "The DFT code and BoltzTraP2 26.3.1"}, "notes": ["A carrier's mass is the harmonic mean over directions.", "The distance to the next band is the least at one k-point, among the states within 0.1 eV of the edge.", "The moments are held in their order, which a real crystal may have lost at 300 K. Another order, even of nearly the same energy, can halve or double a heavy mass.", "Values are capped at 50 mₑ. A heavier mass is only rough, and the interpolation's noise can make it far too light.", "Coordinates of k are in the reciprocal axes of the conventional cell.", "The remaining notes are on the crystal's structure and ground state.", "r²SCAN binds monovalent Cu in oxides too weakly against divalent Cu and the metal, by about 0.1 eV for each Cu atom in our test against measurement. So it makes Cu₂O unstable against CuO and Cu, though the real one is stable.", "Without a U, the gap in r²SCAN+rVV10 of a compound with moments on an open d shell can be several times too narrow.", "r²SCAN+rVV10 can choose the wrong magnetic order, or give one to a crystal that really has none."], "caution": "Some of these results are doubtful; see the notes after them.", "values": {"electron_mass_mₑ": 12, "electron_masses_by_direction_mₑ": {"along b": 3.9, "at 3° from the normal to the ab plane": "over 50", "at 3° from a": "over 50"}, "electron_density_of_states_mass_mₑ": 11, "effective_density_of_conduction_states_at_300_K_per_cm3": 9e+20, "conduction_bottom_at": "zone-boundary point k = (0, 0.5, 0.5)", "distance_to_the_next_conduction_band_of_its_spin_eV": 1.73, "hole_mass_mₑ": 13, "hole_masses_by_direction_mₑ": {"along b": 4.6, "at 2° from c": "over 50", "at 2° from the normal to the bc plane": "over 50"}, "hole_density_of_states_mass_mₑ": 9.8, "effective_density_of_valence_states_at_300_K_per_cm3": 7.7e+20, "valence_top_at": "Γ", "distance_to_the_next_valence_band_of_its_spin_eV": 0.1}, "structure": {"cell": {"a": 8.417, "b": 7.676, "c": 11.965, "beta": 118.22}, "sites": [["N", "4e", 0.4537, 0.2289, 0.9425], ["H", "4e", 0.077, 0.0053, 0.2283], ["H", "4e", 0.0766, 0.6896, 0.6892], ["H", "4e", 0.2163, 0.103, 0.8362], ["H", "4e", 0.2865, 0.7093, 0.4026], ["H", "4e", 0.366, 0.2057, 0.7482], ["H", "4e", 0.3689, 0.5764, 0.9454], ["H", "4e", 0.3981, 0.6713, 0.6526], ["H", "4e", 0.4578, 0.7129, 0.8679], ["H", "4e", 0.4925, 0.6145, 0.179], ["Cu", "2a", 0, 0, 0], ["C", "4e", 0.0011, 0.5493, 0.0812], ["C", "4e", 0.0138, 0.6251, 0.9729], ["C", "4e", 0.3088, 0.1455, 0.9335], ["C", "4e", 0.4069, 0.7097, 0.936], ["C", "4e", 0.4848, 0.2484, 0.8339], ["O", "4e", 0.0046, 0.6086, 0.1796], ["O", "4e", 0.031, 0.7269, 0.4364], ["O", "4e", 0.117, 0.5711, 0.6802], ["O", "4e", 0.2781, 0.1169, 0.0232]], "relaxed_in": "r²SCAN+rVV10", "starting_structure": "a measured one from the Crystallography Open Database"}, "ground_state": {"method": "r²SCAN+rVV10", "program": "dft", "energy_above_hull_meV_per_atom": 211, "magnetic_order": "antiferromagnetic"}, "notes_on_the_results": {"notes": ["Electrons, whose edge lies at the zone-boundary point k = (0, 0.5, 0.5): 3.89 mₑ along b, 2400 at 3° from the normal to the ab plane and 9600 at 3° from a, with a harmonic mean of 11.6. Their density-of-states mass, with all bands and valleys, is 10.8 mₑ. At the edge's own wavevector, the next band of its spin lies 1.86 eV higher. Among the states within 0.1 eV of the edge, that vertical distance falls to about 1.73 eV.", "Holes, whose edge lies at Γ: 4.61 mₑ along b, 82 at 2° from c and 700 at 2° from the normal to the bc plane, with a harmonic mean of 13.0. Their density-of-states mass, with all bands and valleys, is 9.77 mₑ. At the edge's own wavevector, the next band of its spin lies 0.14 eV lower. Among the states within 0.1 eV of the edge, that vertical distance falls to about 0.10 eV.", "HSE06 puts the conduction bottom at zone-boundary point k = (0.5, 0.5, −0.5), so the electrons' masses may differ from these.", "HSE06 puts the valence top at zone-boundary point k = (0.5, 0.5, −0.5), so the holes' masses may differ from these.", "The gap of these bands, 1.36 eV, is well under HSE06's, 3.49, but HSE06 can overstate the gaps of such compounds, so either may be the nearer.", "The remaining notes are on the crystal's structure and ground state.", "Its volume ends 5% smaller than in the measured structure from which it began. The calculation leaves out thermal and zero-point expansion.", "The spins lie 7.1 Å or more apart and hardly couple, so they would be paramagnetic at all but the lowest temperatures."], "on_the_method": {"known_error": "We have no test on magnets or on bands as narrow as its electrons' and holes', whose masses depend strongly on the functional, and whose real carriers often hop as small polarons."}}, "run_times": {"this_property": ["r²SCAN+rVV10 single point with band energies, 5 runs (78 atoms, 60 k-points, spin-polarised): from 59 s (bands at 7 k-points) to 3.0 min (bands at 320 k-points) on 16 vCPUs (AMD EPYC), summing to 11 min.", "BoltzTraP2, band interpolation and Boltzmann transport (78 atoms, 10 bands, 307 irreducible k-points): 5 s on 4 vCPUs (Intel Xeon).", "Together these used 2.9 vCPU-hours."]}}